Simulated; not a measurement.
{"molecule": "V(SH)2", "what": "How bis(sulfanyl)vanadium ionises, takes up an electron and breaks into ions, in the gas", "formula": "H2S2V", "ligands": {"SH": "sulfanyl"}, "about": "Each species is calculated as one molecule in vacuum, in its lowest form found. Molecules are chosen to fill series, and some have never been made.", "series": ["The ions of M(SH)2, in the gas", "The ions of VX2, in the gas", "The ions of V(SH)ₙ, in the gas", "Ions by the loss of SH from M(SH)2, in the gas", "Ions by the loss of X from VX2, in the gas", "Ions by the loss of SH from V(SH)ₙ, in the gas"], "method": {"program": "PySCF 2.15.1, with density fitting. Our own code converges most of its orbitals, by direct minimisation, moves the atoms, and does some of its sums in a faster order.", "structures": "Relaxed in ωB97X-D3(BJ) and def2-TZVP (def2-SVP on C and H past 12 atoms), with core potentials beyond Kr, and with diffuse s and p functions for an anion. Differences of its forces gave the harmonic vibrations. Hirshfeld's charges and spins rest on spherical, spin-restricted Hartree–Fock atoms in their ground configurations, with fractional fillings.", "search": "A neutral's shapes, conformers and spins were searched with the learned potential OrbMol-v2, and then with DFT. Each ion was relaxed in its likely spins, first in def2-SVP, from the neutral's structure, from forms that the potential proposed and, with up to 8 atoms, from stretched and bent ones. It's the lowest form that any start reached, even if its bonds changed. Other isomers weren't searched for, and may lie lower.", "energies": "Differences of single points on those structures, with all electrons and scalar relativity (X2C), in x2c-TZVPPall with diffuse s, p and d functions (on H, x2c-TZVPall with a diffuse s). Each electronic state is the lowest found in ωB97X-D3(BJ), and the other methods start from it. Open shells are unrestricted, and so is a singlet where that was found to lower it. The main method is ωB97M-V, whose VV10 term is added after convergence, and B2GP-PLYP is a double hybrid. Each species has the spin that is lowest in ωB97M-V, unless all three other functionals put another lower. PBE0, and r²SCAN more so, tend to spread a hole or an extra electron too widely, which makes such ions too stable. An anion counts only if it holds its electron, in ωB97M-V and at its own structure, since the energy of one that doesn't depends on the basis.", "CCSD(T)": "On BHandHLYP's determinant of the same state, in x2c-QZVPPall with diffuse s to f functions (on H, x2c-TZVPPall with diffuse s and p). The empty orbitals are cut to the natural ones with fillings over about 10⁻⁴, and MP2 adds the rest. The valence is correlated, with the outer core of groups 1 to 12 and the filled d shell of groups 13 and 14. It isn't extrapolated to a complete basis.", "shared_terms": "Every method's value includes the same spin–orbit shift, from two-component X2C with Boettger's screening, in a split-valence basis, with 30% exact and 70% non-collinear Slater exchange, whose spin part is scaled where a transition metal's spin would otherwise change. In tests that scaling itself lowered a state by up to 0.14 eV (2% of an ionisation energy), and which states had it isn't recorded. The shift can also miss much of a degenerate level's lowering, which matters most in small radicals of heavy metals. Adiabatic values and thresholds are for 0 K, with the same unscaled zero-point energies. Vertical ones have none. An affinity is positive where the anion lies below the neutral.", "neutrals_whose_search_was_refined_in_PBE0-D3(BJ)_in_dft": ["SH"]}, "checks_against_measurements": ["On 24 measured vertical ionisation energies of transition metals' compounds (d⁰ and d¹⁰ halides and oxides, metallocenes and two carbonyls), ωB97M-V is off by a mean of 0.22 eV (2.3%), which passes the limit of 5% that was set beforehand, as do its trends. It had no case like this one, so this counts as unchecked.", "On 23 measured adiabatic ionisation energies of transition metals' compounds (small oxides, carbonyls, Cp compounds and three monofluorides), ωB97M-V is off by a mean of 0.22 eV (2.9%), which passes the limit of 5% that was set beforehand, as do its trends. It had no case like this one, so this counts as unchecked.", "On 36 measured adiabatic electron affinities of transition metals' compounds (mostly oxides and carbonyls, with only two halides), ωB97M-V is off by a mean of 0.20 eV (9.8%), which passes the limit of 12% that was set beforehand, as do its trends. It had no case like this one, so this counts as unchecked.", "On 14 measured vertical detachment energies (two thirds of them of metal halides' closed-shell anions), ωB97M-V is off by a mean of 0.13 eV (2.7%), but that is too few to judge. It gave no value for 1 more. Its mean signed error is -2.0%, and its largest is 0.22 eV. Its differences between related molecules are 17% off, and 5 of the 5 that are clearly not zero have the right sign. The other methods' mean errors are PBE0-D3(BJ) 11.1% on 14, r²SCAN-D4 15.0% on 14, B2GP-PLYP-D3(BJ) 5.4% on 14, CCSD(T) 1.2% on 14.", "On 16 measured thresholds of dissociative ionisation (of halomethanes, three hydrides and three carbonyls), ωB97M-V is off by a mean of 0.25 eV (2.1%), which passes the limit of 3% that was set beforehand, as do its trends. It had no case like this one, so this counts as unchecked.", "Vertical affinities and the other thresholds have no check of their own."], "check_of_the_search": "120 of these molecules, of up to 25 atoms, were drawn at random and calculated again from other starts, with twice the search. Of 63 main-group ones, 59 kept their ionisation energies and adiabatic affinity within 0.05 eV (about 0.5% of an ionisation energy), and in 1 a value changed by over 0.2 eV or only one search found the ion. Of 57 with a transition metal, 54 kept their ionisation energies and adiabatic affinity within 0.05 eV (about 0.5% of an ionisation energy), and in none a value changed by over 0.2 eV or only one search found the ion.", "check_in_a_second_code": "Psi4 1.11 repeated ωB97M-V's single points for 56 small molecules drawn at random, from its own first guess and with no search for the electronic state. Of 99 adiabatic ionisation energies and affinities, 88 agree within 0.02 eV (about 0.2% of an ionisation energy, or 1% of an affinity), and 9 differ by over 0.1 eV. In 8 of those Psi4's total energies are the higher, as they would be if it stopped in a higher state. The median difference is 0.3 meV. ", "doubts": ["Some of these results are doubtful; see the notes after them."], "ionisation": {"vertical_ionisation_energy": {"eV": {"ωB97M-V": 8.71, "PBE0-D3(BJ)": 8.54, "r²SCAN-D4": 8.39, "B2GP-PLYP-D3(BJ)": 8.75, "CCSD(T)": 8.76}, "agreement": "They agree on its sign, and span 0.37 eV (4% of ωB97M-V's).", "of_which_eV": {"spin–orbit": 0.0}}, "adiabatic_ionisation_energy": {"eV": {"ωB97M-V": 8.11, "PBE0-D3(BJ)": 7.95, "r²SCAN-D4": 7.76, "B2GP-PLYP-D3(BJ)": 8.05, "CCSD(T)": 8.0}, "agreement": "They agree on its sign, and span 0.35 eV (4% of ωB97M-V's).", "of_which_eV": {"zero-point": 0.03, "spin–orbit": 0.0}}, "the_ion's_relaxation_from_the_neutral's_structure_in_ωB97M-V_eV": -0.64, "the_orbital_that_is_emptied_in_ωB97M-V": {"percent_on": {"V 3d": 76, "V 4s": 17, "S 3p": 6}, "rms_radius_Å": 1.2, "without_that_electron_it_is_a": "triplet"}}, "attachment": {"vertical_electron_affinity": {"eV": {"ωB97M-V": 1.51, "PBE0-D3(BJ)": 1.65, "r²SCAN-D4": 1.63, "B2GP-PLYP-D3(BJ)": 1.55, "CCSD(T)": 1.55}, "agreement": "They agree on its sign, and span 0.14 eV (9% of ωB97M-V's).", "of_which_eV": {"spin–orbit": 0.0}}, "adiabatic_electron_affinity": {"eV": {"ωB97M-V": 1.59, "PBE0-D3(BJ)": 1.71, "r²SCAN-D4": 1.67, "B2GP-PLYP-D3(BJ)": 1.62, "CCSD(T)": 1.58}, "agreement": "They agree on its sign, and span 0.13 eV (8% of ωB97M-V's).", "of_which_eV": {"zero-point": 0.01, "spin–orbit": 0.0}}, "anion's_vertical_detachment_energy": {"eV": {"ωB97M-V": 1.66, "PBE0-D3(BJ)": 1.8, "r²SCAN-D4": 1.77, "B2GP-PLYP-D3(BJ)": 1.69, "CCSD(T)": 1.69}, "agreement": "They agree on its sign, and span 0.14 eV (8% of ωB97M-V's).", "of_which_eV": {"spin–orbit": 0.0}}, "the_ion's_relaxation_from_the_neutral's_structure_in_ωB97M-V_eV": -0.08, "the_extra_electron's_orbital_in_the_relaxed_anion_in_ωB97M-V": {"percent_on": {"V 3d": 76, "V 4s": 23}, "rms_radius_Å": 1.5, "without_that_electron_it_is_a": "quartet"}}, "breaking": {"a_threshold_is": "The least energy that an electron has to bring, for two parts at rest in their lowest forms. An ion can appear later than that, since no barrier or rate of breaking is calculated, and attachment happens only at the molecule's resonances, which aren't calculated either. A negative threshold means that the step gives out energy. To break a bond into neutrals or an ion pair, an electron usually has to excite the molecule first, which can take several eV more than the energy given. Only the breaks that are listed were calculated, and another, such as one within a ligand or the loss of H2 or HX, may need less.", "breaks": [{"parts": [{"species": "V(SH)", "name": "(sulfanyl)vanadium", "spins": {"V(SH)": "quintet", "V(SH)⁺": "quartet", "V(SH)⁻": "quartet"}, "in_ωB97M-V_eV": {"adiabatic ionisation energy": 7.0, "adiabatic electron affinity": 1.02}}, {"species": "SH", "name": "sulfanyl radical", "spins": {"SH": "doublet", "SH⁺": "triplet", "SH⁻": "singlet"}, "in_ωB97M-V_eV": {"adiabatic ionisation energy": 10.39, "adiabatic electron affinity": 2.27}}], "thresholds": [{"bond dissociation energy at 0 K": "V(SH)2 → V(SH) + SH", "eV": {"ωB97M-V": 3.42, "PBE0-D3(BJ)": 3.31, "r²SCAN-D4": 3.33, "B2GP-PLYP-D3(BJ)": 3.52, "CCSD(T)": 3.56}, "agreement": "They agree on its sign, and span 0.25 eV (7% of ωB97M-V's).", "of_which_eV": {"zero-point": -0.07, "spin–orbit": -0.02}}, {"dissociative ionisation": "e⁻ + V(SH)2 → V(SH)⁺ + SH + 2 e⁻", "eV": {"ωB97M-V": 10.43, "PBE0-D3(BJ)": 10.41, "r²SCAN-D4": 10.45, "B2GP-PLYP-D3(BJ)": 10.42, "CCSD(T)": 10.55}, "agreement": "They agree on its sign, and span 0.14 eV (1% of ωB97M-V's).", "of_which_eV": {"zero-point": -0.06, "spin–orbit": -0.02}, "dissociation_energy_of_V(SH)2⁺_into_these_in_ωB97M-V_eV": 2.32}, {"dissociative ionisation": "e⁻ + V(SH)2 → V(SH) + SH⁺ + 2 e⁻", "eV": {"ωB97M-V": 13.81, "PBE0-D3(BJ)": 13.66, "r²SCAN-D4": 13.7, "B2GP-PLYP-D3(BJ)": 13.81, "CCSD(T)": 13.91}, "agreement": "They agree on its sign, and span 0.25 eV (2% of ωB97M-V's).", "of_which_eV": {"zero-point": -0.07, "spin–orbit": 0.0}, "dissociation_energy_of_V(SH)2⁺_into_these_in_ωB97M-V_eV": 5.7}, {"dissociative attachment": "e⁻ + V(SH)2 → V(SH)⁻ + SH", "eV": {"ωB97M-V": 2.4, "PBE0-D3(BJ)": 2.54, "r²SCAN-D4": 2.62, "B2GP-PLYP-D3(BJ)": 2.47, "CCSD(T)": 2.44}, "agreement": "They agree on its sign, and span 0.22 eV (9% of ωB97M-V's).", "of_which_eV": {"zero-point": -0.08, "spin–orbit": -0.02}, "dissociation_energy_of_V(SH)2⁻_into_these_in_ωB97M-V_eV": 3.99}, {"dissociative attachment": "e⁻ + V(SH)2 → V(SH) + SH⁻", "eV": {"ωB97M-V": 1.16, "PBE0-D3(BJ)": 1.12, "r²SCAN-D4": 1.12, "B2GP-PLYP-D3(BJ)": 1.34, "CCSD(T)": 1.31}, "agreement": "They agree on its sign, and span 0.22 eV (19% of ωB97M-V's).", "of_which_eV": {"zero-point": -0.07, "spin–orbit": 0.0}, "dissociation_energy_of_V(SH)2⁻_into_these_in_ωB97M-V_eV": 2.75}, {"ion pair": "e⁻ + V(SH)2 → V(SH)⁺ + SH⁻ + e⁻", "eV": {"ωB97M-V": 8.16, "PBE0-D3(BJ)": 8.22, "r²SCAN-D4": 8.24, "B2GP-PLYP-D3(BJ)": 8.24, "CCSD(T)": 8.31}, "agreement": "They agree on its sign, and span 0.15 eV (2% of ωB97M-V's).", "of_which_eV": {"zero-point": -0.06, "spin–orbit": 0.0}}]}], "notes": ["In ωB97M-V the lowest dissociative ionisation here is e⁻ + V(SH)2 → V(SH)⁺ + SH + 2 e⁻, at 10.43 eV. It's the lowest in the other methods too.", "In ωB97M-V the lowest dissociative attachment here is e⁻ + V(SH)2 → V(SH) + SH⁻, at 1.16 eV. It's the lowest in the other methods too."]}, "structures": [{"species": "V(SH)2", "spin": "quartet", "⟨S²⟩_in_ωB97M-V": 3.77, "spins_relaxed": ["doublet", "quartet"], "starts_relaxed": {"by the learned potential": 38, "by DFT": 13}, "in_ωB97X-D3(BJ)": {"parts": [{"part": "V", "count": 1, "Hirshfeld_charge_e": 0.45, "Hirshfeld_spin": 2.94}, {"part": "SH", "count": 2, "distances_Å": {"V–S": 2.311}, "Hirshfeld_charge_e": -0.23, "Hirshfeld_spin": 0.03}], "angles_degrees": {"S–V–S": [176]}, "zero_point_energy_eV": 0.46, "harmonic_wavenumbers_cm⁻¹": "26 74 233 297 418 439 511 2708 2711", "atoms_Å": "V 0.000 0.000 0.000; S -0.979 -2.093 0.009; H -0.054 -2.632 -0.806; S 1.073 2.042 0.131; H 0.158 2.575 0.959"}}, {"species": "V(SH)2⁺", "spin": "triplet", "⟨S²⟩_in_ωB97M-V": 2.09, "spins_relaxed": ["singlet", "triplet", "quintet"], "electronic_energies_of_other_low_spins_over_this_one_eV": {"quintet": {"ωB97M-V": 0.6, "PBE0-D3(BJ)": 0.6, "r²SCAN-D4": 0.83, "B2GP-PLYP-D3(BJ)": 0.64}}, "starts_relaxed": {"by the learned potential": 60, "by DFT": 13}, "in_ωB97X-D3(BJ)": {"parts": [{"part": "V", "count": 1, "Hirshfeld_charge_e": 0.8, "Hirshfeld_spin": 2.17}, {"part": "SH", "count": 2, "distances_Å": {"V–S": 2.176}, "Hirshfeld_charge_e": 0.1, "Hirshfeld_spin": -0.09}], "angles_degrees": {"S–V–S": [114]}, "zero_point_energy_eV": 0.493, "harmonic_wavenumbers_cm⁻¹": "124 201 249 448 491 502 542 2696 2696", "atoms_Å": "V 0.000 0.000 0.000; S -0.146 -1.929 0.996; H 0.932 -2.483 0.405; S 1.659 1.220 0.703; H 1.127 1.515 1.905"}}, {"species": "V(SH)2⁻", "spin": "quintet", "⟨S²⟩_in_ωB97M-V": 6.01, "spins_relaxed": ["singlet", "triplet", "quintet"], "electronic_energies_of_other_low_spins_over_this_one_eV": {"triplet": {"ωB97M-V": 0.3, "PBE0-D3(BJ)": 0.61, "r²SCAN-D4": 0.5, "B2GP-PLYP-D3(BJ)": 0.57, "note": "This is a mixture of spins (⟨S²⟩ is 2.17 in ωB97M-V), so the pure triplet's gap may differ much."}}, "starts_relaxed": {"by the learned potential": 44, "by DFT": 13}, "in_ωB97X-D3(BJ)": {"parts": [{"part": "V", "count": 1, "Hirshfeld_charge_e": -0.12, "Hirshfeld_spin": 3.81}, {"part": "SH", "count": 2, "distances_Å": {"V–S": 2.397}, "Hirshfeld_charge_e": -0.44, "Hirshfeld_spin": 0.1}], "angles_degrees": {"S–V–S": [180]}, "zero_point_energy_eV": 0.448, "harmonic_wavenumbers_cm⁻¹": "44 78 233 258 359 417 437 2698 2700", "atoms_Å": "V 0.000 0.000 0.000; S 0.044 -2.184 -0.986; H -0.969 -1.990 -1.847; S -0.039 2.186 0.979; H 0.976 1.995 1.838"}}], "notes_on_the_results": {"doubts": ["In the reference determinant of B2GP-PLYP-D3(BJ), V(SH)2⁺ is a mixture of spins (⟨S²⟩ is 2.29, against 2.00 for a pure triplet), which makes B2GP-PLYP-D3(BJ) less sure.", "In ωB97M-V, V(SH)2⁺ at the neutral's structure is a mixture of spins (⟨S²⟩ is 2.26, against 2.00 for a pure triplet), and no energy is corrected for that."]}, "run_times": ["search over shapes, conformers and spins, with the learned potential OrbMol-v2, 2 runs (3 to 5 atoms): 10 to 17 s each on 4 vCPUs (AMD EPYC).", "ωB97X-D3(BJ) relaxations of a neutral species, with its vibrations, and its single points in four functionals and with spin–orbit coupling, and its ions at that structure, its Hartree–Fock orbitals and its dipole in small fields, in PySCF, 3 runs (2 to 5 atoms): 40 to 858 s each on 4 vCPUs (AMD EPYC).", "CCSD(T) in a quadruple-zeta basis, in PySCF, 6 runs (5 atoms): 179 to 475 s each on 8 vCPUs (AMD EPYC).", "search over the ions' shapes, conformers and spins, with the learned potential OrbMol-v2, 2 runs (3 to 5 atoms): 18 to 35 s each on 4 vCPUs (AMD EPYC).", "ωB97X-D3(BJ) relaxations of a cation, with its vibrations, and its single points in four functionals and with spin–orbit coupling, in PySCF, 3 runs (2 to 5 atoms): 25 to 1,092 s each on 4 vCPUs (AMD EPYC).", "ωB97X-D3(BJ) relaxations of an anion, with its vibrations, and its single points in four functionals and with spin–orbit coupling, in PySCF, 3 runs (2 to 5 atoms): 28 to 1,034 s each on 4 vCPUs (AMD EPYC).", "CCSD(T) in a quadruple-zeta basis, in PySCF, 6 runs (2 to 3 atoms): 8 to 222 s each on 4 vCPUs (AMD EPYC)."]}